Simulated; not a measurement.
{"formula": "Bi2Cu2Al2S3Cl8", "space_group": "P6_3/m", "property": "refractive index and optical absorption", "method": {"name": "r²SCAN with spin–orbit coupling, by independent particles, with the shift that would give HSE06's gap without the coupling, and without excitons, local fields or phonons", "program": "dft", "known_error": "In our tests it missed 15 measured gaps of compounds of Tl, Pb or Bi by 0.4 eV on average, mostly too low, and eight refractive indices were 4% too high."}, "notes": ["Each transition is smeared by 0.1 eV, which limits how well an onset is placed.", "Local fields would lower the index and the absorption most for light polarised perpendicular to its layers. In our tests on four layered semiconductors, that index less the one within the layers was 0.2 to 0.6 too high, so a large birefringence may be half the real one, and a small one many times too small or of the wrong sign.", "The remaining notes are on the crystal's structure and ground state.", "r²SCAN+rVV10 puts Cu's and Ag's filled d levels too high, so such a compound's gap is typically 1 to 2 eV too narrow, and can close.", "With spin–orbit coupling a gap in r²SCAN+rVV10 is usually too narrow, so it needn't be nearer the real one than the gap without."], "caution": "Some of these results are doubtful; see the notes after them.", "values": {"refractive_index_at_long_wavelengths": 2.27, "electronic_permittivity": 5.17, "refractive_index_at_589_nm": 2.47, "refractive_index_at_589_nm_by_polarisation": {"across c": 2.59, "along c": 2.22}, "birefringence_at_long_wavelengths": 0.261, "birefringence_at_589_nm": 0.377, "abbe_number": null, "onset_of_direct_absorption_at_1_per_μm_eV": 1.66, "onset_above_band_gap_eV": 0.0, "onset_of_direct_absorption_at_10_per_μm_eV": 2.4, "direct_absorption_at_589_nm_per_μm": 4.9, "efficiency_of_an_ideal_solar_cell_0.5_μm_thick_by_direct_absorption_percent": 29.2}, "structure": {"cell": {"a": 6.538, "c": 22.747}, "sites": [["Bi", "4f", "1/3", "2/3", 0.6738], ["Cu", "2a", 0, 0, 0.25], ["Cu", "2c", "1/3", "2/3", 0.25], ["Al", "4f", "1/3", "2/3", 0.0775], ["S", "6h", 0.3532, 0.0203, 0.25], ["Cl", "4f", "1/3", "2/3", 0.515], ["Cl", "12i", 0.0871, 0.7592, 0.1146]], "relaxed_in": "r²SCAN+rVV10", "starting_structure": "a calculated one from the Materials Project"}, "ground_state": {"method": "r²SCAN+rVV10", "program": "dft", "energy_above_hull_meV_per_atom": 8, "magnetic_order": "none"}, "notes_on_the_results": {"notes": ["Every transition is moved up by 0.81 eV, which without the coupling would make the least direct gap 2.27 eV, as in HSE06. The coupling narrows r²SCAN's least direct gap by 0.61 eV, to 0.85 eV, which the shift makes 1.66 eV. It narrows r²SCAN's band gap by 0.61 eV, and the same change turns the 2.27 eV in HSE06 into 1.66 eV.", "The absorption at 589 nm is rough: near that height above the edge, a sum on this k-mesh without the coupling can give over three times the converged absorption. The absorption that is given below without the coupling is the converged one.", "Some polarisation reaches 1 per μm at 1.66 eV, and at 2.61 eV all of them do, a spread of 0.95 eV. By axis, it is first reached at 1.66 eV across c and 2.61 eV along c.", "Up to 9 eV, the mean ε₂, smoothed by 0.1 eV, has peaks of 2.2 at 2.5 eV, 3.7 at 3.5 eV, 5.1 at 5.1 eV and 4.5 at 6.9 eV.", "Light of 589 nm lies above the direct gap, so the index there is the real part of a complex one, which we haven't tested and which can change fast with the wavelength. The mean index doesn't rise from 656 nm to 486, where it is 2.41 and 2.35, so it has no Abbe number.", "Sunlight (AM1.5G) offers 23.7 mA/cm² above the band gap of 1.66 eV, of which a film 500 nm thick on a mirror, with no reflection at its front, absorbs 23.3. With only the radiative loss of a perfect absorber with that gap, a film's efficiency would be 29.2%.", "Without the coupling, by the same functional and shift, absorption would reach 1 per μm at 2.54 eV, which is 0.27 eV above its band gap of 2.27 eV; the spread between polarisations would be 0.77 eV; the index at 589 nm would be 2.37; a film's efficiency would be 10.6%.", "HSE06's own gap with the coupling is 1.55 eV, where this spectrum takes 1.66.", "The remaining notes are on the crystal's structure and ground state.", "The ground state's band edges weren't searched for again with spin–orbit coupling, so its gap with that may be too wide."]}, "run_times": {"this_property": ["r²SCAN single point (34 atoms, 16 k-points): 20 s on 4 vCPUs (AMD EPYC).", "r²SCAN single point (34 atoms, 72 k-points): 17 s on 16 vCPUs (AMD EPYC).", "r²SCAN single point with band energies (34 atoms, 16 k-points, bands at 32 k-points): 19 s on 16 vCPUs (AMD EPYC).", "r²SCAN single point with band energies (34 atoms, 16 k-points, bands at 3 k-points): 22 s on 4 vCPUs (AMD EPYC).", "HSE06 single point with band energies (34 atoms, 16 k-points, bands at 4 k-points): 34 s on 32 vCPUs (AMD EPYC).", "r²SCAN+SOC single point with band energies (34 atoms, 16 k-points, with a search for the band edges over many further k-points): 24 s on 16 vCPUs (AMD EPYC).", "r²SCAN+SOC single point with independent-particle optics (34 atoms, 72 k-points, 576-point k-mesh for the optics, 602 bands): 14 min on 16 vCPUs (AMD EPYC).", "r²SCAN single point with independent-particle optics, 2 runs (34 atoms, 301 bands): 62 s (50 k-points, k·p interpolation between the k-points) and 2.2 min (72 k-points, 576-point k-mesh for the optics) on 16 vCPUs (AMD EPYC).", "Together these used 5.1 vCPU-hours."]}}